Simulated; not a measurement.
{"molecule": "1,3-C4H6", "what": "The cross section and rate for the ionisation of 1,3-butadiene by electrons, with its polarisability, in the gas", "formula": "C4H6", "smiles": "C=CC=C", "about": "Each species is calculated as one molecule in vacuum, in its lowest form found. Molecules are chosen to fill series, and some have never been made.", "series": ["The ions of unsaturated hydrocarbons, in the gas"], "method": {"structure": "The lowest form found of the neutral, a singlet, from starts that the learned potential OrbMol-v2 proposed. It was relaxed in ωB97X-D3(BJ), in PySCF.", "cross_section": "The binary-encounter-Bethe (BEB) model of Kim and Rudd (Phys. Rev. A 50, 3954), a formula with no fitted constant, on the binding and kinetic energies of Hartree–Fock orbitals from PySCF 2.15.1. Those are in def2-TZVP. The level with the largest share (100%) of the orbital that ωB97X-D3(BJ)'s ion lacks is moved to ωB97M-V's vertical ionisation energy, as is any that lies above that, and the others keep Hartree–Fock's energies, which are often too deep. The rates depend strongly on those levels, so they're rougher than the peak. It's the total over all the ions that a collision gives, but leaves out excitation followed by autoionisation. Orbitals of like energies are listed together.", "on_G₀W₀'s_levels": "The same sum, on ωB97X-D3(BJ)'s orbitals in that basis, with their binding energies from PySCF's G₀W₀ (density-fitted, by analytic continuation), and with no level moved. Each estimates a band of the photoelectron spectrum, without spin–orbit coupling, though beyond about 20 eV a real band often breaks up into satellites. Levels that DFT puts deeper than 40 eV only keep DFT's energies, and are marked so. A level's make-up is Löwdin's, in the free atoms' orbitals.", "dipole_and_polarisability": "ωB97M-V without its VV10 term, in PySCF, with all electrons in x2c-TZVPPall and diffuse functions. The polarisability is the electronic part alone, from the dipole in small static fields."}, "checks_against_measurements": ["On 13 measured peak cross sections of main-group molecules (etchants, CO2 and halides of Si, Ga, Ge and Sn), BEB on Hartree–Fock's levels is off by a mean of 1.54 Å² (20.6%), and it misses the limits that were set beforehand (20% in values, 50% in their differences, and 85% of those with the right sign). Its mean signed error is -9.8%, and its largest is 3.71 Å². Its differences between related molecules are 38% off, and 10 of the 11 that are clearly not zero have the right sign. On those 13, BEB on G₀W₀'s levels is off by 22.7%, and misses the limits too. On 7 more (alcohols, oxides of nitrogen and C2H2), which are too few to judge, the two are off by 12.5% and 20.6%, or 16.1% and 19.5% with a rough value for SiMe4.", "The rates, and the cross sections away from the peak, aren't checked.", "On 240 measured photoelectron bands up to 20 eV, of 50 small closed-shell molecules with no metal (matched in order), G₀W₀ is off by a mean of 0.24 eV (1.6%) and at most 1.0 eV, which passes the limit of 3% that was set beforehand. On 58 measured first bands of closed shells, many with heavy atoms, G₀W₀ is off by a mean of 0.15 eV (1.3%) and at most 0.5 eV, which passes the limit of 3% that was set beforehand. Radicals' aren't checked.", "On 16 measured polarisabilities (of hydrides, halides, three metallocenes and OsO4), ωB97M-V is off by a mean of 0.31 Å³ (3.6%), which passes the limit of 6% that was set beforehand, as do its trends. Its mean signed error is -2.2%, and its largest is 0.93 Å³. Its differences between related molecules are 11% off, and 23 of the 23 that are clearly not zero have the right sign."], "vertical_ionisation_energy_eV": {"ωB97M-V": 8.98, "PBE0-D3(BJ)": 8.9, "r²SCAN-D4": 8.85, "B2GP-PLYP-D3(BJ)": 9.03, "CCSD(T)": 9.28}, "Hartree–Fock_orbitals_[binding_eV,kinetic_eV,electrons]": [[8.9, 28.0, 2, "moved to the ionisation energy"], [12.1, 24.9, 2], [13.4, 31.6, 2], [14.8, 29.8, 2], [15.2, 37.9, 2], [17.3, 28.6, 2], [17.6, 31.5, 2], [20.5, 30.4, 2], [22.4, 37.6, 2], [27.3, 41.9, 2], [29.7, 40.5, 2], [305.7, 435.9, 8]], "BEB_cross_section_Å²": {"10 eV": 0.19, "12 eV": 0.567, "15 eV": 1.43, "20 eV": 3.35, "30 eV": 6.36, "50 eV": 8.91, "70 eV": 9.44, "100 eV": 9.17, "200 eV": 7.24, "500 eV": 4.22, "1000 eV": 2.55}, "its_peak": {"eV": 74, "Å²": 9.45}, "BEB_rate_coefficient_for_Maxwellian_electrons_m³_per_s": {"kT = 2 eV": {"value": 3e-16, "with_the_methods'_highest_and_lowest_ionisation_energies": [2.6e-16, 3.3e-16]}, "kT = 3 eV": {"value": 2.1e-15, "with_the_methods'_highest_and_lowest_ionisation_energies": [1.9e-15, 2.2e-15]}, "kT = 5 eV": {"value": 1.3e-14, "with_the_methods'_highest_and_lowest_ionisation_energies": [1.2e-14, 1.3e-14]}, "kT = 10 eV": {"value": 6.5e-14, "with_the_methods'_highest_and_lowest_ionisation_energies": [6.3e-14, 6.6e-14]}}, "on_G₀W₀'s_levels": {"G₀W₀_levels_[binding_eV,kinetic_eV,electrons,make-up]": [[9.2, 30.0, 2, "98% C 2p"], [11.8, 26.6, 2, "96% C 2p"], [12.6, 32.0, 2, "57% C 2p, 41% H 1s"], [13.9, 30.4, 2, "55% C 2p, 42% H 1s"], [14.0, 38.8, 2, "74% C 2p, 23% H 1s"], [16.0, 29.0, 2, "70% C 2p, 24% H 1s"], [16.2, 32.5, 2, "67% C 2p, 24% H 1s"], [18.7, 30.7, 2, "46% C 2p, 30% H 1s"], [20.0, 38.5, 2, "38% C 2s, 33% C 2p"], [23.7, 42.6, 2, "56% C 2s, 24% C 2p"], [25.6, 41.1, 2, "72% C 2s"], [279.6, 435.4, 8, "99% C 1s", "DFT's"]], "BEB_cross_section_Å²": {"10 eV": 0.138, "12 eV": 0.501, "15 eV": 1.54, "20 eV": 3.74, "30 eV": 7.12, "50 eV": 9.81, "70 eV": 10.3, "100 eV": 9.99, "200 eV": 7.84, "500 eV": 4.55, "1000 eV": 2.75}, "its_peak": {"eV": 72, "Å²": 10.3}, "BEB_rate_coefficient_for_Maxwellian_electrons_m³_per_s": {"kT = 2 eV": 2.9e-16, "kT = 3 eV": 2.2e-15, "kT = 5 eV": 1.4e-14, "kT = 10 eV": 7.2e-14}, "agreement": "Its first level, at 9.18 eV, is 2% above ωB97M-V's vertical ionisation energy. Its peak is 9% above that on Hartree–Fock's levels, and its rate at kT = 3 eV is 3% above theirs."}, "in_ωB97M-V": {"dipole_moment_D": 0.0, "mean_polarisability_Å³": 8.35}, "atoms_in_ωB97X-D3(BJ)_Å": "C 0.000 0.000 0.000; C 1.013 0.135 -0.851; C 2.337 -0.456 -0.642; C 3.350 -0.319 -1.492; H 0.108 -0.569 0.919; H -0.967 0.451 -0.191; H 0.880 0.709 -1.766; H 2.469 -1.034 0.271; H 3.244 0.256 -2.408; H 4.316 -0.775 -1.304", "run_times": ["ωB97X-D3(BJ) relaxations of a neutral species, with its vibrations, and its single points in four functionals and with spin–orbit coupling, and its ions at that structure, its Hartree–Fock orbitals and its dipole in small fields, in PySCF (10 atoms): 207 s on 4 vCPUs (AMD EPYC).", "ωB97X-D3(BJ) single points of a neutral and its cation, with the neutral's Hartree–Fock orbitals and G0W0 levels, in PySCF (10 atoms): 22 s on 4 vCPUs (AMD EPYC)."]}